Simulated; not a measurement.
{"formula": "Cr2CoRu", "space_group": "Immm", "property": "magnetic moments under pressure", "method": {"name": "r²SCAN, from cells of slightly less and more volume with the shape and atoms relaxed, at 0 K", "program": "dft", "known_error": "In our tests of r²SCAN on three strongly magnetic metals, the net moment's fall with pressure was within 12% of the measured one in two of them, but three times too small in YFe₂, and in 29 crystals whose d ln m/d ln V was 1 or more, another meta-GGA found no magnetic order in half, and typically differed by a factor of two in the rest."}, "notes": ["r²SCAN can give V, Cr or Mn moments that are too large, or that the real metal lacks, and may then make it far too soft. In one test, on ten metals in which a third or more of the atoms were of those elements and had at least 1 μB, three bulk moduli were 24 to 43% below the measured ones, and the rest within 18%.", "The remaining notes are on the crystal's structure and ground state.", "r²SCAN puts the magnetic metals Cr, Fe and Co too low in energy beside many of their compounds, so one that has been made can seem unstable, most of all where that element is among its competing phases.", "r²SCAN can give a metal moments that are too large, or that the real one lacks, and can choose the wrong order.", "r²SCAN's large moments on Cr made several metals' volumes over 5% too large in our tests."], "caution": "The crystal's structure or ground state is in some doubt; see the notes after the results.", "structure": {"cell": {"a": 2.983, "b": 4.104, "c": 8.394}, "sites": [["Cr", "4i", 0, 0, 0.2521], ["Co", "2b", 0, 0.5, 0.5], ["Ru", "2d", 0.5, 0, 0.5]], "relaxed_in": "r²SCAN", "starting_structure": "a calculated one from the Alexandria database"}, "values": {"log_moment_slope_with_log_volume": 1.43, "hydrostatic_bulk_modulus_GPa": 162}, "ground_state": {"method": "r²SCAN", "program": "dft", "energy_above_hull_meV_per_atom": 126, "magnetic_order": "antiferromagnetic"}, "notes_on_the_results": {"notes": ["With 2% less and more volume (steps of 0.02 in ln V), and the shape and atoms relaxed, in the same magnetic order, the pressure changes by +3.39 and −3.09 GPa, which is a bulk modulus of 162 GPa. Each 1% of volume changes a by 0.33%, b by 0.33% and c by 0.34%.", "The integral of the spin density's size, which is 2.16 μB per atom, changes by −2.91% when squeezed and by +2.79% when stretched, so d ln m/d ln V is 1.43.", "The remaining notes are on the crystal's structure and ground state.", "The crystal's relaxation began in space group I4/mmm with 4 atoms in the primitive cell, and didn't keep that symmetry.", "The ground state leaves out spin–orbit coupling, which is strong on Ru, and can change or remove the moments, and with them the order and any gap."]}, "run_times": {"this_property": ["r²SCAN relaxation in a fixed cell, 8 runs (8 atoms, 840 k-points, spin-polarised): from 15 s to 29 s (both of those: 3 steps) on 16 vCPUs, summing to 3.0 min."]}}